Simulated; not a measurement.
{"formula": "ScMg3In", "space_group": "R3m", "property": "plasma frequency and Fermi velocity", "method": {"name": "r²SCAN", "program": "The DFT code and BoltzTraP2 26.3.1", "known_error": "In our tests on 28 metals, its plasma frequencies missed the measured ones by 13% in the median and were mostly too high, most of all in the magnets Fe and FeSn, at 1.7 and 2.6 times the measured."}, "notes": ["BoltzTraP2 interpolated the bands from 523 irreducible k-points. The sums over the Fermi surface are at 300 K, without spin–orbit coupling. The plasma frequency is Drude's, unscreened. All electrons are taken to have one mean free path λ, which isn't calculated. Correlations that make electrons heavier are left out."], "values": {"plasma_frequency_eV": 4.17, "rms_fermi_velocity_1e5_m_per_s": 4.68, "resistivity_times_mean_free_path_1e-16_ohm_m2": 14.0, "lowest_plasma_frequency_eV": 3.88, "highest_plasma_frequency_eV": 4.71, "resistivity_times_mean_free_path_along_best_axis_1e-16_ohm_m2": 10.9, "resistivity_times_mean_free_path_along_worst_axis_1e-16_ohm_m2": 16.5}, "structure": {"cell": {"a": 4.921, "c": 16.123}, "sites": [["Sc", "3a", 0, 0, 0], ["Mg", "3a", 0, 0, 0.2031], ["Mg", "3a", 0, 0, 0.5883], ["Mg", "3a", 0, 0, 0.7947], ["In", "3a", 0, 0, 0.3928]], "relaxed_in": "r²SCAN", "starting_structure": "a calculated one from the Alexandria database"}, "ground_state": {"method": "r²SCAN", "program": "dft", "energy_above_hull_meV_per_atom": 106, "magnetic_order": "none"}, "notes_on_the_results": {"notes": ["The plasma frequency is 3.88 eV in the ab plane and 4.71 along c, with a root mean square of 4.17. On their own k-mesh, these sums have 0.68 states per eV and atom at the Fermi level.", "The resistivity times λ is 16.5 × 10⁻¹⁶ Ω m² in the ab plane and 10.9 along c, with a harmonic mean of 14.0.", "The remaining notes are on the crystal's structure and ground state.", "The crystal's relaxation began in space group Cm with 5 atoms in the primitive cell, and ended within 0.03 Å of the higher symmetry of space group R3m."]}, "run_times": {"this_property": ["r²SCAN single point with band energies (5 atoms, 400 k-points, bands at 196 k-points): 22 s on 4 vCPUs (AMD EPYC).", "r²SCAN single point with band energies, 2 runs (5 atoms, 400 k-points): 8 s (bands at 320 k-points) and 9 s (bands at 523 k-points) on 16 vCPUs (AMD EPYC).", "BoltzTraP2, band interpolation and Boltzmann transport, 2 runs (5 atoms, 4 bands): 6 s (196 irreducible k-points) and 12 s (523 irreducible k-points) on 4 vCPUs (Intel Xeon).", "Together these used 7.2 vCPU-minutes."]}}